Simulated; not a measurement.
{"subject": "A step of wet etching: the Si–O bond of SiF₃–OSi(OH)₃, attacked in water by water, helped by HF, with 3 further water molecules", "context": "The cluster is a free molecule that stands for one site of SiO₂, with no lattice to hold it. The etchant is met in dilute HF. Clusters and etchants are crossed systematically, so this needn't be a workable etch, and one step's rate isn't a film's etch rate.", "cluster_smiles": "O[Si](O)(O)[O:2][Si:1](F)(F)F", "etchant_smiles": "[OH2:3].F", "numbered_atoms": "1 is the centre, 2 leaves it, and 3 or an atom like it attacks. Protons on N, O, S and halogens are free to move, so the names are of the starting forms.", "total_charge": 0, "method": {"search": "A learned potential (OrbMol-v2), with a correction for the solvent that we fitted to DFT, searched at random for the complexes, intermediates and saddles, with protons passing directly or by way of the other molecules. It kept only paths on which the named etchant breaks the named bond, though a water may bind the centre too, and which leave the cluster's other bonds whole. So an attack by another of the molecules, on another bond or on a capping group may be faster. Most of that search ran on a quicker network that we taught to copy the potential, which then refined the lowest. All structures are closed shells, so no path by way of radicals, or of the solid's own electrons and holes, was searched.", "structures_and_vibrations": "B3LYP-D4 in PySCF, in a C-PCM continuum of water with SMD's radii (but at least 2 Å for metals), then converged the lowest candidates, followed each saddle downhill to both its ends by relaxations in short steps, and gave the vibrations, by differences of its forces. Its basis is def2-SVP on H to F, and def2-TZVP on heavier atoms without the main groups' f functions, with diffuse functions on N, chalcogens and halogens. Every structure, vibration and energy here is from DFT or beyond. ", "energies": "Final energies are single points by PySCF, in the def2-TZVPD basis with density fitting, in SMD's continuum of water at 25 °C, with SMD18's radii for Br and I and at least 2 Å for each metal. Elements past Kr have def2's scalar-relativistic core potentials, and there is no other relativity, no spin–orbit coupling and no counterpoise correction. The second continuum is C-PCM, with 1.2 times the van der Waals radii (1.32 Å for H, and at least 2.4 Å for metals) and no surface tensions. The values in a vacuum are on the same structures. There most ions with two or more negative charges don't bind their last electrons, which only the basis holds in. CCSD(T) is a composite estimate of its basis limit in a vacuum, with ωB97M-V's solvation energy added: Hartree–Fock in quadruple zeta, MP2's correlation extrapolated from triple and quadruple zeta (both by PySCF), and Psi4's DLPNO-CCSD(T) less its local MP2 in triple zeta, with its normal cut-offs, but for a tight one on pairs and looser ones on triples. The bases are jun-cc-pV(n+d)Z for H, B to F and Al to Cl, cc-pwCVnZ for the d block, and aug-cc-pwCVnZ less its highest diffuse shell for the heavier p block, with core potentials from Cu on. The d block's outer cores and the heavier p block's d shells are correlated, and other cores are frozen. On 14 small reactions of ours, the local approximation was 0.014 eV (0.6% of their mean size) from canonical CCSD(T) on average, and at most 0.04 eV (3%), and bound every complex a little too weakly.", "charges_and_bond_orders": "Charges, Wiberg's bond orders (both in intrinsic atomic orbitals) and frontier levels are ωB97M-V's in SMD. Atoms are numbered by their lines in that point's own structure, and angles are in degrees.", "free_energies": "A free energy adds to each method's energy the zero-point and thermal terms of a rigid rotor and harmonic oscillator, with Grimme's free-rotor entropy for soft modes, at 1 mol/L. Each state is the lowest arrangement that was found for it, with no symmetry number or entropy of conformers, so values are for one bond. Changes of conformer and of hydrogen bonds, the moves of protons away from an intermediate's centre or within the reactants' and products' complexes, and a metal's uptake of water are all taken to be fast.", "barriers_and_rates": "The barrier is the largest rise in free energy along the path, from the separate reactants, their complex, or any intermediate that is reached before that rise's top. B3LYP-D4, with estimated thermal terms, judges which minima off the path are so reached. But where such a minimum seemed deep enough to raise the barrier, and its way in lay within about 30 kJ/mol of that top, ωB97M-V at 25 °C settles it for all methods. Every method's barrier is along the path that is lowest by ωB97M-V, which needn't be its own lowest. Rates are Eyring's, with no tunnelling or recrossing. The continuum is that of pure water at 25 °C at every temperature, which is a rough stand-in for a hot or concentrated bath, and its own entropy is counted in the energy. Bringing molecules together costs a gas's entropy here, so a barrier from the separate reactants probably grows too fast with temperature, by roughly 15 kJ/mol in 100 K, and these rates give no reliable activation energy. One sort of minimum off the path doesn't count towards the barrier: one with another of the molecules on its centre, if breaking the named bond from there was found to be clearly easier than returning to the path."}, "known_errors": "These calculations missed their check against measurements, in every method. On 31 measured rates of molecules in water, ωB97M-V's barriers are 13 kJ/mol (17%) off on average, which is over a hundredfold in rate. It orders 49 of 53 clearly different pairs of molecules' rates rightly, but its differences are about as far off as the measured ones are large. Against 19 etch rates of Si, Ge and their compounds, each taken as one site's barrier, it's 27 kJ/mol (30%) off, and orders only 16 of 21 clear pairs rightly, so it doesn't predict selectivities. Its 22 activation energies are 30 kJ/mol (51%) too low on average. No molecule tested an oxidation, fluoride's attack on Si, or any bond of Si or Ge but Si–O, and nothing tested HfO₂, ZrO₂, a low-k film or any III–V compound but AlN. For Si–O bonds, ωB97M-V's barriers are 13 kJ/mol (19%) too high on average for four methylsiloxanes with H₃O⁺ and OH⁻, but 30 (30%) too low against six etch rates of silica. Water's own path also runs in such a bath, so a barrier above water's doesn't mean that this etchant slows the step. In our own tests, three new searches in place of the one, with an earlier and less thorough way of following them up, moved 102 barriers by 4 kJ/mol (6%) on average, 13 of them by over 10, and by at most 26. Converging and vibrating the structures again in a triple-zeta basis on every atom moved 21 smaller cases' barriers by 1.2 kJ/mol (1.4%) on average, and by at most 4. The forces leave out the grid's response. Adding it, on a finer grid, moved 34 structures' free energies by 0.3 kJ/mol on average (0.4% of a typical barrier), and by at most 3.", "separate_reactants": {"about": "The zero of every level is the cluster alone at 1 mol/L, and the etchant together with its waters at 1 mol/L, each in the continuum.", "cluster": {"centre": "Si6", "centre's_charge": 2.16, "centre's_neighbours": [{"atoms": "Si6–O5", "group": "O(Si), which leaves", "length_ang": 1.58, "bond_order": 0.79, "charge": -1.03, "hydrogen_bonds_accepted": 0}, {"atoms": "Si6–F7", "group": "F", "length_ang": 1.584, "bond_order": 0.66, "charge": -0.57, "hydrogen_bonds_accepted": 0, "angle_from_the_leaving_atom": 112}, {"atoms": "Si6–F8", "group": "F", "length_ang": 1.582, "bond_order": 0.67, "charge": -0.57, "hydrogen_bonds_accepted": 0, "angle_from_the_leaving_atom": 111}, {"atoms": "Si6–F9", "group": "F", "length_ang": 1.584, "bond_order": 0.66, "charge": -0.57, "hydrogen_bonds_accepted": 0, "angle_from_the_leaving_atom": 112}], "highest_filled_eV": -11.769, "lowest_empty_eV": 0.443, "imaginary_modes_counted_as_real_per_cm": ["36i"]}, "etchant_with_its_waters": {"molecules": "HF + 4 H₂O", "highest_filled_eV": -11.544, "imaginary_modes_counted_as_real_per_cm": ["13i"]}}, "mechanism": "associative: the centre takes a new group, and the bond breaks afterwards", "lowest_path_found": [{"point": "the reactants' complex", "molecules": "Si₂H₃O₄F₃ + HF + 4 H₂O", "free_energy_at_25_C_kJ_per_mol": {"ωB97M-V": 18.2, "PBE0-D3(BJ)": 17.4, "r²SCAN-D4": 10.3, "LC-ωPBE-D3(BJ)": 22.3, "ωB97M-V in C-PCM": 25.7}, "energy_without_thermal_terms_by_ωB97M-V_kJ_per_mol": -52.2, "centre": "Si6", "centre's_charge": 2.14, "centre's_neighbours": [{"atoms": "Si6–O5", "group": "O(Si), which leaves", "length_ang": 1.571, "bond_order": 0.8, "charge": -1.02, "hydrogen_bonds_accepted": 0}, {"atoms": "Si6–F7", "group": "F", "length_ang": 1.591, "bond_order": 0.65, "charge": -0.57, "hydrogen_bonds_accepted": 0, "angle_from_the_leaving_atom": 110}, {"atoms": "Si6–F8", "group": "F", "length_ang": 1.584, "bond_order": 0.66, "charge": -0.56, "hydrogen_bonds_accepted": 0, "angle_from_the_leaving_atom": 114}, {"atoms": "Si6–F9", "group": "F", "length_ang": 1.583, "bond_order": 0.66, "charge": -0.56, "hydrogen_bonds_accepted": 0, "angle_from_the_leaving_atom": 113}]}, {"point": "saddle 1", "what": "Between the two ends of its descents, Si6–O13 forms and H25 moves from O14 to F11.", "unstable_mode_per_cm": "169i", "that_mode_mostly_changes": ["Si6–O13"], "free_energy_at_25_C_kJ_per_mol": {"ωB97M-V": 28.0, "PBE0-D3(BJ)": 28.8, "r²SCAN-D4": 22.1, "LC-ωPBE-D3(BJ)": 30.6, "ωB97M-V in C-PCM": 36.8}, "energy_without_thermal_terms_by_ωB97M-V_kJ_per_mol": -46.9, "centre": "Si6", "centre's_charge": 2.08, "centre's_neighbours": [{"atoms": "Si6–O5", "group": "O(Si), which leaves", "length_ang": 1.592, "bond_order": 0.75, "charge": -1.02, "hydrogen_bonds_accepted": 0}, {"atoms": "Si6–F7", "group": "F", "length_ang": 1.601, "bond_order": 0.64, "charge": -0.57, "hydrogen_bonds_accepted": 0, "angle_from_the_leaving_atom": 120}, {"atoms": "Si6–F8", "group": "F", "length_ang": 1.601, "bond_order": 0.64, "charge": -0.57, "hydrogen_bonds_accepted": 0, "angle_from_the_leaving_atom": 118}, {"atoms": "Si6–F9", "group": "F", "length_ang": 1.629, "bond_order": 0.6, "charge": -0.6, "hydrogen_bonds_accepted": 0, "angle_from_the_leaving_atom": 101}, {"atoms": "Si6–O13", "group": "OH₂", "length_ang": 2.219, "bond_order": 0.24, "charge": -0.7, "hydrogen_bonds_accepted": 1, "angle_from_the_leaving_atom": 83}], "other_changing_bonds": [{"atoms": "F11–H25", "length_ang": 1.071, "bond_order": 0.48}, {"atoms": "O14–H25", "length_ang": 1.301, "bond_order": 0.34}]}, {"point": "intermediate 1", "what": "an adduct", "molecules": "Si₂H₅O₅F₃ + HF + 3 H₂O", "free_energy_at_25_C_kJ_per_mol": {"ωB97M-V": 18.5, "PBE0-D3(BJ)": 16.8, "r²SCAN-D4": 13.7, "LC-ωPBE-D3(BJ)": 18.3, "ωB97M-V in C-PCM": 24.0}, "energy_without_thermal_terms_by_ωB97M-V_kJ_per_mol": -59.8, "centre": "Si6", "centre's_charge": 2.05, "centre's_neighbours": [{"atoms": "Si6–O5", "group": "O(Si), which leaves", "length_ang": 1.627, "bond_order": 0.7, "charge": -1.03, "hydrogen_bonds_accepted": 0}, {"atoms": "Si6–F7", "group": "F", "length_ang": 1.625, "bond_order": 0.6, "charge": -0.6, "hydrogen_bonds_accepted": 0, "angle_from_the_leaving_atom": 118}, {"atoms": "Si6–F8", "group": "F", "length_ang": 1.625, "bond_order": 0.6, "charge": -0.6, "hydrogen_bonds_accepted": 0, "angle_from_the_leaving_atom": 117}, {"atoms": "Si6–F9", "group": "F", "length_ang": 1.662, "bond_order": 0.56, "charge": -0.63, "hydrogen_bonds_accepted": 0, "angle_from_the_leaving_atom": 96}, {"atoms": "Si6–O10", "group": "OH₂", "length_ang": 1.878, "bond_order": 0.42, "charge": -0.71, "hydrogen_bonds_accepted": 0, "angle_from_the_leaving_atom": 93}]}, {"point": "saddle 2", "what": "Between the two ends of its descents, H19 moves from O13 to O10 and H22 moves from F11 to O12.", "unstable_mode_per_cm": "459i", "that_mode_mostly_changes": ["O13–H19", "O10–H19"], "free_energy_at_25_C_kJ_per_mol": {"ωB97M-V": 15.9, "PBE0-D3(BJ)": 12.9, "r²SCAN-D4": 3.6, "LC-ωPBE-D3(BJ)": 11.4, "ωB97M-V in C-PCM": 28.9}, "energy_without_thermal_terms_by_ωB97M-V_kJ_per_mol": -45.0, "note": "By ωB97M-V, with the thermal terms, it lies under a neighbouring minimum, and so is no barrier from that side.", "centre": "Si6", "centre's_charge": 2.02, "centre's_neighbours": [{"atoms": "Si6–O5", "group": "O(Si), which leaves", "length_ang": 1.657, "bond_order": 0.67, "charge": -1.02, "hydrogen_bonds_accepted": 0}, {"atoms": "Si6–F7", "group": "F", "length_ang": 1.701, "bond_order": 0.5, "charge": -0.64, "hydrogen_bonds_accepted": 0, "angle_from_the_leaving_atom": 93}, {"atoms": "Si6–F8", "group": "F", "length_ang": 1.634, "bond_order": 0.61, "charge": -0.6, "hydrogen_bonds_accepted": 0, "angle_from_the_leaving_atom": 118}, {"atoms": "Si6–F9", "group": "F", "length_ang": 1.685, "bond_order": 0.52, "charge": -0.65, "hydrogen_bonds_accepted": 0, "angle_from_the_leaving_atom": 92}, {"atoms": "Si6–O13", "group": "OH", "length_ang": 1.7, "bond_order": 0.61, "charge": -0.78, "hydrogen_bonds_accepted": 1, "angle_from_the_leaving_atom": 120}], "other_changing_bonds": [{"atoms": "O10–H19", "length_ang": 1.192, "bond_order": 0.43}, {"atoms": "F11–H22", "length_ang": 1.117, "bond_order": 0.43}, {"atoms": "O12–H22", "length_ang": 1.236, "bond_order": 0.39}, {"atoms": "O13–H19", "length_ang": 1.221, "bond_order": 0.4}]}, {"point": "intermediate 2", "what": "an adduct", "molecules": "Si₂H₄O₅F₃⁻ + HF + H₃O⁺ + 2 H₂O", "free_energy_at_25_C_kJ_per_mol": {"ωB97M-V": 15.2, "PBE0-D3(BJ)": 11.6, "r²SCAN-D4": 4.1, "LC-ωPBE-D3(BJ)": 12.3, "ωB97M-V in C-PCM": 28.1}, "energy_without_thermal_terms_by_ωB97M-V_kJ_per_mol": -60.4, "centre": "Si6", "centre's_charge": 2.01, "centre's_neighbours": [{"atoms": "Si6–O5", "group": "O(Si), which leaves", "length_ang": 1.663, "bond_order": 0.65, "charge": -1.02, "hydrogen_bonds_accepted": 0}, {"atoms": "Si6–F7", "group": "F", "length_ang": 1.726, "bond_order": 0.48, "charge": -0.61, "hydrogen_bonds_accepted": 1, "angle_from_the_leaving_atom": 90}, {"atoms": "Si6–F8", "group": "F", "length_ang": 1.635, "bond_order": 0.6, "charge": -0.6, "hydrogen_bonds_accepted": 0, "angle_from_the_leaving_atom": 119}, {"atoms": "Si6–F9", "group": "F", "length_ang": 1.692, "bond_order": 0.51, "charge": -0.64, "hydrogen_bonds_accepted": 0, "angle_from_the_leaving_atom": 93}, {"atoms": "Si6–O13", "group": "OH", "length_ang": 1.677, "bond_order": 0.68, "charge": -0.88, "hydrogen_bonds_accepted": 1, "angle_from_the_leaving_atom": 118}]}, {"point": "saddle 3", "what": "Between the two ends of its descents, H19 moves from O14 to O5.", "unstable_mode_per_cm": "342i", "that_mode_mostly_changes": ["O14–H19", "O5–H19"], "free_energy_at_25_C_kJ_per_mol": {"ωB97M-V": 32.4, "PBE0-D3(BJ)": 30.3, "r²SCAN-D4": 20.0, "LC-ωPBE-D3(BJ)": 30.6, "ωB97M-V in C-PCM": 43.9}, "energy_without_thermal_terms_by_ωB97M-V_kJ_per_mol": -36.2, "note": "By ωB97M-V, with the thermal terms, it lies under a neighbouring minimum, and so is no barrier from that side.", "centre": "Si6", "centre's_charge": 2.03, "centre's_neighbours": [{"atoms": "Si6–O5", "group": "OH(Si), which leaves", "length_ang": 1.829, "bond_order": 0.44, "charge": -0.9, "hydrogen_bonds_accepted": 0}, {"atoms": "Si6–F7", "group": "F", "length_ang": 1.624, "bond_order": 0.6, "charge": -0.59, "hydrogen_bonds_accepted": 0, "angle_from_the_leaving_atom": 88}, {"atoms": "Si6–F8", "group": "F", "length_ang": 1.672, "bond_order": 0.56, "charge": -0.63, "hydrogen_bonds_accepted": 0, "angle_from_the_leaving_atom": 178}, {"atoms": "Si6–F9", "group": "F", "length_ang": 1.632, "bond_order": 0.59, "charge": -0.58, "hydrogen_bonds_accepted": 0, "angle_from_the_leaving_atom": 87}, {"atoms": "Si6–O10", "group": "OH", "length_ang": 1.656, "bond_order": 0.71, "charge": -0.88, "hydrogen_bonds_accepted": 1, "angle_from_the_leaving_atom": 88}], "other_changing_bonds": [{"atoms": "O5–H19", "length_ang": 1.154, "bond_order": 0.46}, {"atoms": "O14–H19", "length_ang": 1.27, "bond_order": 0.36}]}, {"point": "intermediate 3", "what": "an adduct", "molecules": "Si₂H₅O₅F₃ + HF + 3 H₂O", "free_energy_at_25_C_kJ_per_mol": {"ωB97M-V": 32.7, "PBE0-D3(BJ)": 31.6, "r²SCAN-D4": 22.0, "LC-ωPBE-D3(BJ)": 31.7, "ωB97M-V in C-PCM": 42.5}, "energy_without_thermal_terms_by_ωB97M-V_kJ_per_mol": -37.8, "centre": "Si6", "centre's_charge": 2.04, "centre's_neighbours": [{"atoms": "Si6–O5", "group": "OH(Si), which leaves", "length_ang": 1.854, "bond_order": 0.42, "charge": -0.88, "hydrogen_bonds_accepted": 0}, {"atoms": "Si6–F7", "group": "F", "length_ang": 1.621, "bond_order": 0.61, "charge": -0.59, "hydrogen_bonds_accepted": 0, "angle_from_the_leaving_atom": 88}, {"atoms": "Si6–F8", "group": "F", "length_ang": 1.666, "bond_order": 0.56, "charge": -0.62, "hydrogen_bonds_accepted": 0, "angle_from_the_leaving_atom": 178}, {"atoms": "Si6–F9", "group": "F", "length_ang": 1.627, "bond_order": 0.59, "charge": -0.58, "hydrogen_bonds_accepted": 0, "angle_from_the_leaving_atom": 86}, {"atoms": "Si6–O10", "group": "OH", "length_ang": 1.653, "bond_order": 0.72, "charge": -0.88, "hydrogen_bonds_accepted": 1, "angle_from_the_leaving_atom": 87}]}, {"point": "saddle 4", "what": "Between the two ends of its descents, Si6–O5 breaks.", "unstable_mode_per_cm": "116i", "that_mode_mostly_changes": ["O5–Si6"], "free_energy_at_25_C_kJ_per_mol": {"ωB97M-V": 36.6, "PBE0-D3(BJ)": 38.8, "r²SCAN-D4": 29.2, "LC-ωPBE-D3(BJ)": 39.8, "ωB97M-V in C-PCM": 54.8}, "energy_without_thermal_terms_by_ωB97M-V_kJ_per_mol": -40.2, "centre": "Si6", "centre's_charge": 2.06, "centre's_neighbours": [{"atoms": "Si6–O5", "group": "OH(Si), which leaves", "length_ang": 2.195, "bond_order": 0.24, "charge": -0.87, "hydrogen_bonds_accepted": 0}, {"atoms": "Si6–F7", "group": "F", "length_ang": 1.61, "bond_order": 0.61, "charge": -0.58, "hydrogen_bonds_accepted": 0, "angle_from_the_leaving_atom": 80}, {"atoms": "Si6–F8", "group": "F", "length_ang": 1.607, "bond_order": 0.62, "charge": -0.58, "hydrogen_bonds_accepted": 0, "angle_from_the_leaving_atom": 80}, {"atoms": "Si6–F9", "group": "F", "length_ang": 1.632, "bond_order": 0.59, "charge": -0.61, "hydrogen_bonds_accepted": 0, "angle_from_the_leaving_atom": 173}, {"atoms": "Si6–O10", "group": "OH", "length_ang": 1.604, "bond_order": 0.83, "charge": -0.93, "hydrogen_bonds_accepted": 0, "angle_from_the_leaving_atom": 88}]}, {"point": "the products' complex", "molecules": "SiH₄O₄ + SiHOF₃ + F⁻ + H₃O⁺ + 2 H₂O", "free_energy_at_25_C_kJ_per_mol": {"ωB97M-V": 29.4, "PBE0-D3(BJ)": 26.5, "r²SCAN-D4": 18.6, "LC-ωPBE-D3(BJ)": 30.7, "ωB97M-V in C-PCM": 43.2}, "energy_without_thermal_terms_by_ωB97M-V_kJ_per_mol": -40.1, "centre": "Si6", "centre's_charge": 2.11, "centre's_neighbours": [{"atoms": "Si6–O5", "group": "OH(Si), which leaves", "length_ang": 3.053, "bond_order": 0.04, "charge": -0.92, "hydrogen_bonds_accepted": 0}, {"atoms": "Si6–F7", "group": "F", "length_ang": 1.591, "bond_order": 0.64, "charge": -0.57, "hydrogen_bonds_accepted": 0}, {"atoms": "Si6–F8", "group": "F", "length_ang": 1.59, "bond_order": 0.65, "charge": -0.57, "hydrogen_bonds_accepted": 0}, {"atoms": "Si6–F9", "group": "F", "length_ang": 1.597, "bond_order": 0.64, "charge": -0.58, "hydrogen_bonds_accepted": 0}, {"atoms": "Si6–O10", "group": "OH", "length_ang": 1.577, "bond_order": 0.88, "charge": -0.94, "hydrogen_bonds_accepted": 0}]}], "barrier": {"at_25_C_kJ_per_mol": {"ωB97M-V": 36.6, "PBE0-D3(BJ)": 38.8, "r²SCAN-D4": 29.2, "LC-ωPBE-D3(BJ)": 39.8, "ωB97M-V in C-PCM": 54.8}, "range_over_the_methods_kJ_per_mol": 25.6, "that_range_as_percent_of_ωB97M-V's_barrier": 70, "by_ωB97M-V_it_runs": "from the separate reactants to saddle 4", "its_parts_by_ωB97M-V_kJ_per_mol": {"energy_in_a_vacuum": 58.4, "the_continuum": -98.7, "zero_point_energy": 13.4, "thermal_enthalpy": -5.5, "minus_T_times_entropy": 68.9}, "the_same_rise_by_the_structures'_B3LYP-D4_kJ_per_mol": 30.4}, "rates": [{"celsius": 25, "barrier_by_ωB97M-V_kJ_per_mol": 36.6, "log10_of_the_rate_per_second_with_1_mol_per_L_of_etchant": {"ωB97M-V": 6.4, "PBE0-D3(BJ)": 6.0, "r²SCAN-D4": 7.7, "LC-ωPBE-D3(BJ)": 5.8, "ωB97M-V in C-PCM": 3.2}, "log10_of_the_dilute_rate_constant_from_the_separate_reactants_by_ωB97M-V_L_per_mol_s": 6.4}, {"celsius": 80, "barrier_by_ωB97M-V_kJ_per_mol": 49.2, "log10_of_the_rate_per_second_with_1_mol_per_L_of_etchant": {"ωB97M-V": 5.6, "PBE0-D3(BJ)": 5.3, "r²SCAN-D4": 6.7, "LC-ωPBE-D3(BJ)": 5.1, "ωB97M-V in C-PCM": 2.9}}], "other_minima": [{"point": "intermediate 4", "what": "an adduct", "molecules": "Si₂H₃O₄F₄⁻ + H₃O⁺ + 3 H₂O", "free_energy_at_25_C_kJ_per_mol": {"ωB97M-V": -17.1, "PBE0-D3(BJ)": -14.6, "r²SCAN-D4": -22.0, "LC-ωPBE-D3(BJ)": -14.4, "ωB97M-V in C-PCM": -1.7}, "energy_without_thermal_terms_by_ωB97M-V_kJ_per_mol": -91.1, "centre": "Si6", "centre's_charge": 2.05, "centre's_neighbours": [{"atoms": "Si6–O5", "group": "O(Si), which leaves", "length_ang": 1.649, "bond_order": 0.68, "charge": -1.03, "hydrogen_bonds_accepted": 0}, {"atoms": "Si6–F7", "group": "F", "length_ang": 1.706, "bond_order": 0.5, "charge": -0.61, "hydrogen_bonds_accepted": 1, "angle_from_the_leaving_atom": 91}, {"atoms": "Si6–F8", "group": "F", "length_ang": 1.631, "bond_order": 0.61, "charge": -0.59, "hydrogen_bonds_accepted": 0, "angle_from_the_leaving_atom": 122}, {"atoms": "Si6–F9", "group": "F", "length_ang": 1.646, "bond_order": 0.58, "charge": -0.59, "hydrogen_bonds_accepted": 1, "angle_from_the_leaving_atom": 118}, {"atoms": "Si6–F11", "group": "F", "length_ang": 1.689, "bond_order": 0.53, "charge": -0.63, "hydrogen_bonds_accepted": 0, "angle_from_the_leaving_atom": 93}], "imaginary_modes_counted_as_real_per_cm": ["8i"]}], "ways_into_side_wells": [{"from": "the reactants' complex", "to": "intermediate 4", "point": "saddle 5", "what": "Between the two ends of its descents, Si6–F11 forms.", "unstable_mode_per_cm": "49i", "that_mode_mostly_changes": ["Si6–F11"], "free_energy_at_25_C_kJ_per_mol": {"ωB97M-V": 27.9, "PBE0-D3(BJ)": 25.7, "r²SCAN-D4": 16.0, "LC-ωPBE-D3(BJ)": 30.0, "ωB97M-V in C-PCM": 33.5}, "energy_without_thermal_terms_by_ωB97M-V_kJ_per_mol": -39.5, "centre": "Si6", "centre's_charge": 2.13, "centre's_neighbours": [{"atoms": "Si6–O5", "group": "O(Si), which leaves", "length_ang": 1.576, "bond_order": 0.78, "charge": -1.02, "hydrogen_bonds_accepted": 0}, {"atoms": "Si6–F7", "group": "F", "length_ang": 1.598, "bond_order": 0.64, "charge": -0.58, "hydrogen_bonds_accepted": 0, "angle_from_the_leaving_atom": 108}, {"atoms": "Si6–F8", "group": "F", "length_ang": 1.583, "bond_order": 0.66, "charge": -0.56, "hydrogen_bonds_accepted": 0, "angle_from_the_leaving_atom": 115}, {"atoms": "Si6–F9", "group": "F", "length_ang": 1.583, "bond_order": 0.66, "charge": -0.56, "hydrogen_bonds_accepted": 0, "angle_from_the_leaving_atom": 115}, {"atoms": "Si6–F11", "group": "F", "length_ang": 2.745, "bond_order": 0.07, "charge": -0.62, "hydrogen_bonds_accepted": 2, "angle_from_the_leaving_atom": 79}]}], "net_reaction": {"about": "That bond's reaction with the neutral reagent, between separate molecules in the continuum with no explicit water, each at 1 mol/L but for water, which is pure. Against eight measured equilibria, ωB97M-V's net reactions are 28 kJ/mol (109%) too favourable for the four in which HF replaces a borate's OH, and 6 (47%) off on average for the rest.", "smiles": "O + O[Si](O)(O)O[Si](F)(F)F >> O[Si](F)(F)F + O[Si](O)(O)O", "free_energy_at_25_C_kJ_per_mol": {"ωB97M-V": -0.7, "PBE0-D3(BJ)": -0.2, "r²SCAN-D4": -0.9, "LC-ωPBE-D3(BJ)": 1.0, "CCSD(T)": 1.4, "ωB97M-V in C-PCM": 0.6}, "energy_without_thermal_terms_by_ωB97M-V_kJ_per_mol": 16.5}, "other_saddles_or_held_points": {"about": "These are the structures' own B3LYP-D4 energies, with no thermal terms, above the reactants' complex. None is on the paths above.", "list": [{"between": ["intermediate 1", "an adduct"], "is_a_saddle": true, "energy_kJ_per_mol": 23.4, "changing_bonds_ang": ["Si–O 2.95", "F–H 1.07", "O–H 1.31"]}, {"between": ["an adduct", "an adduct"], "is_a_saddle": true, "energy_kJ_per_mol": 26.8, "changing_bonds_ang": ["O–H 1.19", "O–H 1.24"]}, {"between": ["intermediate 2", "an adduct"], "is_a_saddle": true, "energy_kJ_per_mol": 29.8, "changing_bonds_ang": ["Si–O 2.69", "F–H 1.03", "O–H 1.39"]}, {"between": ["an adduct", "an adduct"], "is_a_saddle": true, "energy_kJ_per_mol": 32.7, "changing_bonds_ang": ["O–H 1.15", "F–H 1.25", "O–H 1.28", "O–H 1.11"]}, {"between": ["the products' complex", "an adduct"], "is_a_saddle": true, "energy_kJ_per_mol": 34.2, "changing_bonds_ang": ["O–Si 2.93"]}, {"between": ["the products' complex", "intermediate 2"], "is_a_saddle": true, "energy_kJ_per_mol": 34.7, "changing_bonds_ang": ["O–Si 2.17", "O–H 1.02", "F–H 1.45"]}]}, "starts_in_the_search": 9353, "doubts": ["Some of these results are doubtful; see the notes after them."], "series": ["Si–OSi(OH)₃, with OH or F on the centre, in which what changes is the number of F groups on the centre", "SiF–OSi(OH)₃, with F or OSi(OH)₃ on the centre, in which what changes is the number of OSi(OH)₃ groups on the centre", "SiF₃ bound to another Si through O, in which what changes is the group that leaves", "SiF₃ bound to a glass's dopant through O, in which what changes is the group that leaves", "MF₃–OM(OH)₃, in which what changes is the element M", "MF₃–OSi(OH)₃, in which what changes is the element M", "SiF₃–OSi(OH)₃ with each etchant"], "structures_ang": {"the separate cluster": ["O -0.281 1.280 1.276", "Si -0.908 -0.029 0.536", "O -2.305 0.234 -0.246", "O -1.263 -1.268 1.523", "O 0.275 -0.456 -0.522", "Si 1.671 -0.263 -1.237", "F 1.926 1.240 -1.670", "F 1.758 -1.148 -2.545", "F 2.882 -0.685 -0.307", "H -0.795 1.749 1.951", "H -2.367 0.950 -0.896", "H -0.592 -1.604 2.136"], "the reactants' complex": ["O 1.208 -1.517 0.325", "Si -0.395 -1.787 0.448", "O -0.802 -3.351 0.237", "O -0.970 -1.418 1.910", "O -1.100 -0.859 -0.712", "Si -2.056 -0.123 -1.720", "F -2.689 -1.161 -2.745", "F -3.288 0.587 -1.022", "F -1.302 0.940 -2.619", "O 1.947 0.788 1.904", "F -1.029 2.197 -0.003", "O -0.789 1.185 2.495", "O 1.294 1.962 -0.448", "O 1.910 -0.258 -1.968", "H 1.534 -1.123 -0.525", "H -0.434 -3.842 -0.513", "H -0.947 -0.466 2.198", "H 1.640 1.606 0.417", "H 1.839 -0.105 1.518", "H -1.013 1.651 1.658", "H 1.075 0.969 2.316", "H -1.322 1.597 3.193", "H 0.002 2.094 -0.241", "H 1.467 1.236 -1.095", "H 2.835 -0.298 -2.262", "H 1.383 -0.506 -2.745"], "saddle 1": ["O 0.597 1.137 -1.831", "Si 1.354 -0.217 -1.308", "O 2.899 -0.175 -1.826", "O 0.711 -1.587 -1.884", "O 1.300 -0.231 0.322", "Si 1.193 -0.499 1.887", "F -0.003 -1.388 2.472", "F 1.769 0.609 2.889", "F 2.376 -1.598 2.108", "O -1.253 -2.675 -0.359", "F -2.035 0.927 -2.002", "O 0.384 2.981 0.287", "O -0.480 0.952 1.741", "O -2.328 -0.200 0.064", "H -0.381 1.095 -1.976", "H 3.371 0.670 -1.851", "H 0.007 -2.040 -1.354", "H -1.829 -3.321 -0.799", "H -1.990 -1.124 -0.048", "H 0.507 2.476 -0.548", "H -0.276 3.660 0.079", "H -0.199 1.789 1.259", "H -0.851 1.232 2.593", "H -0.937 -3.119 0.445", "H -2.189 0.417 -1.073", "H -1.716 0.228 0.713"], "intermediate 1": ["O 2.126 -0.454 0.328", "Si 1.244 -0.684 1.707", "O 0.154 -1.878 1.581", "O 2.197 -1.151 2.945", "O 0.552 0.754 1.969", "Si -0.518 1.962 1.759", "F -2.060 1.700 2.200", "F -0.019 3.264 0.924", "F -0.192 2.717 3.204", "O -1.076 1.324 0.084", "F -1.817 -1.993 -2.415", "O 0.893 1.005 -1.636", "O -0.192 -0.599 -3.508", "O -2.018 -1.129 0.120", "H 2.679 -1.182 0.003", "H -0.667 -1.702 1.056", "H 2.997 -0.643 3.145", "H -0.369 1.297 -0.629", "H -1.527 0.424 0.079", "H -1.108 -1.406 -2.884", "H 1.390 1.783 -1.934", "H 1.487 0.508 -1.023", "H 0.258 -0.006 -2.847", "H 0.512 -1.131 -3.914", "H -2.904 -1.286 0.483", "H -2.021 -1.494 -0.796"], "saddle 2": ["O 3.543 1.309 0.902", "Si 2.452 0.125 0.646", "O 1.840 0.148 -0.887", "O 3.204 -1.296 0.949", "O 1.198 0.447 1.609", "Si -0.243 -0.255 2.030", "F 0.273 -1.800 1.540", "F -0.413 -0.822 3.554", "F -0.884 1.225 2.517", "O -1.663 -2.074 -0.841", "F -1.309 -0.720 -2.989", "O -0.407 1.204 -1.980", "O -1.491 -0.397 0.885", "O -2.400 1.854 -0.209", "H 4.398 1.279 0.447", "H 2.401 -0.126 -1.630", "H 2.653 -2.095 0.946", "H -0.950 -2.730 -0.750", "H -1.554 -1.261 0.024", "H -1.521 -1.610 -1.721", "H 0.397 0.895 -1.489", "H -0.884 0.206 -2.531", "H -1.068 1.515 -1.311", "H -1.948 0.439 0.594", "H -3.277 1.873 -0.626", "H -2.345 2.667 0.320"], "intermediate 2": ["O 1.814 1.135 -1.032", "Si 1.968 0.106 0.247", "O 2.014 -1.409 -0.389", "O 3.359 0.312 1.067", "O 0.644 0.400 1.120", "Si -0.439 -0.399 2.096", "F -1.539 0.926 1.975", "F -0.391 -0.129 3.708", "F 0.597 -1.720 2.301", "O -0.546 -2.348 -0.974", "F -1.412 -0.868 -2.588", "O -0.583 1.468 -2.078", "O -1.559 -1.420 1.379", "O -1.930 2.456 -0.194", "H 2.531 1.195 -1.683", "H 2.393 -2.123 0.149", "H 3.485 1.099 1.618", "H 0.409 -2.123 -0.860", "H -0.971 -2.121 -0.103", "H -1.005 -1.576 -1.825", "H 0.352 1.367 -1.721", "H -0.926 0.538 -2.295", "H -1.168 1.865 -1.307", "H -2.400 -0.995 1.150", "H -1.813 1.899 0.611", "H -2.884 2.463 -0.372"], "saddle 3": ["O 0.572 -2.284 -0.296", "Si -0.411 -1.297 -1.157", "O -1.613 -2.206 -1.769", "O 0.423 -0.590 -2.340", "O -1.008 -0.172 -0.076", "Si -2.013 1.330 -0.360", "F -3.002 0.824 0.825", "F -2.967 2.671 -0.656", "F -2.297 0.760 -1.863", "O -0.674 2.227 0.021", "F 2.486 0.985 -1.880", "O 1.923 1.543 0.344", "O 2.069 -0.854 1.645", "O -0.459 -0.378 2.275", "H 0.182 -2.968 0.270", "H -2.345 -1.774 -2.235", "H 1.198 0.004 -2.173", "H -0.799 3.189 0.002", "H -0.760 -0.308 1.043", "H 2.839 -1.200 2.122", "H -0.914 -1.129 2.690", "H 2.256 1.257 -0.854", "H 1.836 -1.513 0.957", "H 0.955 1.763 0.309", "H 0.514 -0.593 2.278", "H 2.010 0.711 0.875"], "intermediate 3": ["O 0.549 -2.305 -0.266", "Si -0.408 -1.321 -1.155", "O -1.629 -2.210 -1.750", "O 0.441 -0.640 -2.339", "O -0.991 -0.164 -0.086", "Si -2.013 1.355 -0.379", "F -3.047 0.790 0.735", "F -2.959 2.691 -0.687", "F -2.204 0.809 -1.900", "O -0.698 2.234 0.101", "F 2.434 1.002 -1.896", "O 1.912 1.534 0.340", "O 2.101 -0.854 1.622", "O -0.451 -0.370 2.310", "H 0.144 -2.959 0.326", "H -2.335 -1.784 -2.259", "H 1.197 -0.018 -2.178", "H -0.820 3.197 0.111", "H -0.763 -0.294 0.966", "H 2.904 -1.182 2.054", "H -0.898 -1.124 2.728", "H 2.217 1.265 -0.856", "H 1.844 -1.520 0.952", "H 0.946 1.760 0.335", "H 0.515 -0.586 2.310", "H 2.010 0.695 0.860"], "saddle 4": ["O -2.235 0.106 -0.267", "Si -1.038 0.645 -1.230", "O -1.577 1.847 -2.189", "O -0.447 -0.473 -2.247", "O 0.188 1.196 -0.247", "Si 0.129 2.694 1.357", "F -1.067 3.243 0.428", "F 1.608 2.955 0.788", "F 0.129 3.939 2.412", "O -0.137 1.496 2.389", "F -1.039 -0.857 1.861", "O 2.373 -0.318 0.007", "O 0.691 -2.184 0.883", "O -0.378 -3.067 -1.365", "H -1.928 -0.313 0.578", "H -1.842 2.679 -1.769", "H -0.435 -1.420 -1.973", "H 1.392 -1.536 0.577", "H -0.096 -1.598 1.347", "H 2.869 -0.531 -0.801", "H 3.028 0.023 0.638", "H 1.034 0.669 -0.214", "H -0.432 0.579 2.128", "H 0.303 -2.592 0.050", "H -1.248 -3.486 -1.263", "H 0.155 -3.697 -1.879"], "the products' complex": ["O -1.990 -0.118 -0.473", "Si -0.885 0.525 -1.473", "O -1.558 1.700 -2.390", "O -0.454 -0.683 -2.512", "O 0.403 1.146 -0.692", "Si -0.240 2.755 1.821", "F -1.438 2.885 0.783", "F 1.068 3.361 1.150", "F -0.589 3.812 2.967", "O -0.028 1.329 2.460", "F -1.064 -0.835 1.848", "O 2.430 -0.430 0.265", "O 0.686 -2.281 0.935", "O -0.120 -3.148 -1.334", "H -1.699 -0.417 0.429", "H -1.821 2.530 -1.964", "H 0.180 -0.491 -3.220", "H 1.421 -1.633 0.700", "H -0.075 -1.700 1.351", "H 3.097 -0.692 -0.392", "H 2.929 -0.042 1.003", "H 1.129 0.570 -0.357", "H -0.462 0.441 2.195", "H 0.338 -2.663 0.042", "H -0.977 -3.600 -1.294", "H -0.281 -2.321 -1.849"], "intermediate 4": ["O -0.347 3.360 0.898", "Si -0.269 1.898 0.171", "O 0.540 2.138 -1.239", "O -1.751 1.367 -0.230", "O 0.535 0.799 1.065", "Si 0.373 0.004 2.501", "F 1.673 -1.031 2.112", "F 1.197 0.466 3.830", "F -0.608 -1.317 2.541", "O 2.070 -2.027 -0.366", "F -0.931 0.958 2.994", "O -0.132 -1.829 -1.639", "O -2.049 -1.348 0.089", "O 0.037 0.223 -3.146", "H -0.746 3.409 1.780", "H 0.776 0.138 -3.770", "H -1.949 0.405 -0.143", "H 0.757 -1.899 -1.116", "H 2.759 -1.495 -0.796", "H -2.895 -1.799 -0.065", "H 1.439 2.501 -1.222", "H -0.877 -1.673 -0.975", "H 1.967 -1.641 0.533", "H -1.780 -1.573 1.000", "H 0.277 0.971 -2.549", "H -0.067 -1.003 -2.257"], "saddle 5": ["O -1.227 -1.685 -0.952", "Si 0.200 -1.729 -0.151", "O 0.685 -3.251 0.162", "O 1.377 -0.996 -0.985", "O -0.110 -0.915 1.226", "Si -0.331 -0.271 2.647", "F -0.970 -1.380 3.603", "F 0.997 0.146 3.402", "F -1.392 0.903 2.686", "O 2.887 0.580 0.431", "F 0.752 1.839 1.264", "O -2.757 0.572 -0.359", "O -0.667 2.166 -0.588", "O 0.656 1.128 -2.625", "H -1.342 -2.175 -1.781", "H 0.078 -3.869 0.599", "H 0.919 0.284 -2.191", "H 3.447 1.168 -0.098", "H 2.039 -0.422 -0.477", "H 0.091 0.871 -3.369", "H -2.360 -0.282 -0.637", "H -3.452 0.758 -1.008", "H 0.016 2.004 0.316", "H -1.491 1.596 -0.486", "H -0.188 1.813 -1.401", "H 2.147 1.147 0.773"]}, "notes_on_the_results": {"doubts": ["A side branch leads to intermediate 4, with another of the molecules bound to the centre. By our calculation of a like case, in which that molecule is the etchant, breaking the named bond from there, or one like it, is easier than returning to the path. That rival reaction may well be the main one, and the barrier leaves its branch out."]}, "run_times": ["search by a learned potential (OrbMol-v2) plus a model of solvation (26 atoms): 527 s on 32 vCPUs (Intel Xeon).", "convergence of saddles, with the descents to their ends, by B3LYP-D4 in C-PCM water, in PySCF, 11 runs (26 atoms): 220 to 1,541 s each on 8 vCPUs (AMD EPYC, Intel Xeon).", "relaxation of the lowest candidates by B3LYP-D4 in C-PCM water, in PySCF, 9 runs (26 atoms): 47 to 734 s each on 8 vCPUs (AMD EPYC, Intel Xeon).", "vibrations by B3LYP-D4 in C-PCM water, in PySCF, 12 runs (26 atoms): 465 to 738 s each on 32 vCPUs (AMD EPYC, Intel Xeon).", "def2-TZVPD single points in PySCF, in four functionals in SMD water, and in ωB97M-V also in C-PCM and a vacuum, 17 runs (26 atoms): 441 to 1,007 s each on 8 vCPUs (AMD EPYC, Intel Xeon).", "search by a learned potential (OrbMol-v2) plus a model of solvation, 3 runs (12 to 14 atoms): 83 to 386 s each on 16 vCPUs (AMD EPYC, Intel Xeon).", "relaxation of the lowest candidates by B3LYP-D4 in C-PCM water, in PySCF, 6 runs (3 to 14 atoms): 16 to 435 s each on 4 vCPUs (AMD EPYC).", "vibrations by B3LYP-D4 in C-PCM water, in PySCF (12 atoms): 113 s on 16 vCPUs (AMD EPYC).", "vibrations by B3LYP-D4 in C-PCM water, in PySCF, 5 runs (3 to 14 atoms): 7 to 233 s each on 4 vCPUs (AMD EPYC).", "def2-TZVPD single points in PySCF, in four functionals in SMD water, and in ωB97M-V also in C-PCM and a vacuum, 6 runs (3 to 14 atoms): 18 to 251 s each on 4 vCPUs (AMD EPYC, Intel Xeon).", "search by a learned potential (OrbMol-v2) plus a model of solvation, 3 runs (3 to 9 atoms): 10 to 208 s each on 4 vCPUs (AMD EPYC)."]}